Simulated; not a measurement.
{"formula": "HfNiPt6", "space_group": "P4/mmm", "property": "plasma frequency and Fermi velocity", "method": {"name": "r²SCAN", "program": "The DFT code and BoltzTraP2 26.3.1", "known_error": "In our tests on 28 metals, its plasma frequencies missed the measured ones by 13% in the median and were mostly too high, most of all in the magnets Fe and FeSn, at 1.7 and 2.6 times the measured."}, "notes": ["BoltzTraP2 interpolated the bands from 1440 irreducible k-points. The sums over the Fermi surface are at 300 K, without spin–orbit coupling. The plasma frequency is Drude's, unscreened. All electrons are taken to have one mean free path λ, which isn't calculated. Correlations that make electrons heavier are left out.", "These are the figures of the magnetic order that is given, and can change much with that order.", "The remaining notes are on the crystal's structure and ground state.", "A non-collinear magnetic order, of which none was calculated, may be lower.", "r²SCAN can give a metal moments that are too large, or that the real one lacks, and can choose the wrong order."], "values": {"plasma_frequency_eV": 4.18, "rms_fermi_velocity_1e5_m_per_s": 3.26, "resistivity_times_mean_free_path_1e-16_ohm_m2": 10.6, "lowest_plasma_frequency_eV": 3.8, "highest_plasma_frequency_eV": 4.86, "resistivity_times_mean_free_path_along_best_axis_1e-16_ohm_m2": 7.98, "resistivity_times_mean_free_path_along_worst_axis_1e-16_ohm_m2": 12.7}, "structure": {"cell": {"a": 5.575, "c": 3.93}, "sites": [["Hf", "1a", 0, 0, 0], ["Ni", "1c", 0.5, 0.5, 0], ["Pt", "2f", 0, 0.5, 0], ["Pt", "4k", 0.2535, 0.2535, 0.5]], "relaxed_in": "r²SCAN", "starting_structure": "a calculated one from the Alexandria database"}, "ground_state": {"method": "r²SCAN", "program": "dft", "energy_above_hull_meV_per_atom": 16, "magnetic_order": "antiferromagnetic"}, "notes_on_the_results": {"notes": ["The plasma frequency is 3.80 eV in the ab plane and 4.86 along c, with a root mean square of 4.18. On their own k-mesh, these sums have 0.96 states per eV and atom at the Fermi level.", "The resistivity times λ is 12.7 × 10⁻¹⁶ Ω m² in the ab plane and 7.98 along c, with a harmonic mean of 10.6."]}, "run_times": {"this_property": ["r²SCAN single point with band energies, 14 runs (16 atoms, 512 k-points, spin-polarised): from 41 s (bands at 96 k-points) to 1.9 min (bands at 320 k-points) on 16 vCPUs (AMD EPYC), summing to 20 min.", "BoltzTraP2, band interpolation and Boltzmann transport, 5 runs (16 atoms): from 7 s (20 bands, 42 irreducible k-points) to 30 s (22 bands, 1,440 irreducible k-points) on 4 vCPUs (AMD EPYC), summing to 65 s.", "Together these used 5.3 vCPU-hours."]}}